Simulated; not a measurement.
{"formula": "AuGaS2", "space_group": "Pc", "property": "Bader charges", "method": {"name": "r²SCAN, with Bader's analysis of the density", "program": "our DFT code", "known_error": "In our tests on over 100 crystals, our DFT code's and VASP's mean charges of an element differed by 0.01 e in the median, and by about 0.3 e at most, in perchlorates, where our DFT code's match a calculation with all the electrons."}, "notes": ["Sites are numbered by element in the order of the structure's list, and are given only where an element's atoms differ by 0.05 e or more.", "A Bader charge is not an oxidation state: in a salt it's usually smaller, and in an alloy it also counts how the atoms share the space.", "Our own script averages the atoms' charges, and gives any maximum of the density on a bond between two like atoms of a non-metal or metalloid to those atoms.", "The values leave out spin–orbit coupling.", "The remaining notes are on the crystal's structure and ground state.", "The gap in r²SCAN is typically 20 to 30% too narrow, by our tests."], "caution": "The crystal's structure or ground state is in some doubt; see the notes after the results.", "structure": {"cell": {"a": 3.755, "b": 8.679, "c": 6.535, "beta": 123.61}, "sites": [["Au", "2a", 0, 0.0057, 0], ["Ga", "2a", 0.446, 0.3845, 0.5588], ["S", "2a", 0.454, 0.1808, 0.772], ["S", "2a", 0.6904, 0.3959, 0.302]], "relaxed_in": "r²SCAN", "starting_structure": "a calculated one from the Alexandria database"}, "values": {"mean_charges_e": {"Au": 0.18, "Ga": 1.29, "S": -0.74}, "charges_of_unlike_sites_e": {"S1": -0.59, "S2": -0.89}, "mean_basin_volumes_Å3": {"Au": 25.1, "Ga": 13.0, "S": 25.3}}, "ground_state": {"method": "r²SCAN", "program": "our DFT code", "energy_above_hull_meV_per_atom": 80, "magnetic_order": "none"}, "notes_on_the_results": {"notes": ["The remaining notes are on the crystal's structure and ground state.", "Another structure of this formula, one built by analogy with a form of AgGaS₂, in space group Cc, lies 46 meV per atom below the crystal."]}, "run_times": {"this_property": ["Our DFT code, r²SCAN single point with Bader charges (8 atoms, 210 k-points): 34 s on 4 vCPUs (Intel Xeon)."]}}